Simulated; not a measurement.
{"formula": "Ni2S", "space_group": "C2/c", "property": "plasma frequency and Fermi velocity", "method": {"name": "r²SCAN", "program": "The DFT code and BoltzTraP2 26.3.1", "known_error": "In our tests on 28 metals, its plasma frequencies missed the measured ones by 13% in the median and were mostly too high, most of all in the magnets Fe and FeSn, at 1.7 and 2.6 times the measured."}, "notes": ["BoltzTraP2 interpolated the bands from 2076 irreducible k-points. The sums over the Fermi surface are at 300 K, without spin–orbit coupling. The plasma frequency is Drude's, unscreened. All electrons are taken to have one mean free path λ, which isn't calculated. Correlations that make electrons heavier are left out."], "caution": "The crystal's structure or ground state is in some doubt; see the notes after the results.", "values": {"plasma_frequency_eV": 2.67, "rms_fermi_velocity_1e5_m_per_s": 2.44, "resistivity_times_mean_free_path_1e-16_ohm_m2": 18.6, "lowest_plasma_frequency_eV": 2.11, "highest_plasma_frequency_eV": 3.22, "resistivity_times_mean_free_path_along_best_axis_1e-16_ohm_m2": 12.5, "resistivity_times_mean_free_path_along_worst_axis_1e-16_ohm_m2": 28.1}, "structure": {"cell": {"a": 4.003, "b": 6.855, "c": 5.665, "beta": 95.06}, "sites": [["Ni", "8f", 0.2494, 0.0843, 0.1023], ["S", "4e", 0, 0.8409, 0.25]], "relaxed_in": "r²SCAN", "starting_structure": "a calculated one from the Alexandria database"}, "ground_state": {"method": "r²SCAN", "program": "dft", "energy_above_hull_meV_per_atom": 98, "magnetic_order": "none"}, "notes_on_the_results": {"notes": ["The plasma frequency is 3.22 eV at 12° from [10−1], 2.54 along b and 2.11 at 7° from [101], with a root mean square of 2.67. On their own k-mesh, these sums have 0.59 states per eV and atom at the Fermi level.", "The resistivity times λ is 12.5 × 10⁻¹⁶ Ω m² at 11° from [10−1], 21.7 along b and 28.1 at 9° from [101], with a harmonic mean of 18.6.", "The remaining notes are on the crystal's structure and ground state.", "Another structure of this formula, one from Alexandria in space group Cmc2_1, lies 28 meV per atom below the crystal."]}, "run_times": {"this_property": ["r²SCAN single point with band energies (6 atoms, 600 k-points, bands at 277 k-points): 27 s on 4 vCPUs (Intel Xeon).", "r²SCAN single point with band energies, 5 runs (6 atoms, 600 k-points): from 4 s (bands at 320 k-points) to 14 s (bands at 1,038 k-points) on 16 vCPUs, summing to 43 s.", "BoltzTraP2, band interpolation and Boltzmann transport, 3 runs (6 atoms, 4 bands): from 4 s (277 irreducible k-points) to 27 s (2,076 irreducible k-points) on 4 vCPUs (AMD EPYC), summing to 37 s.", "Together these used 16 vCPU-minutes."]}}